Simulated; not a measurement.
{"formula": "CuC10N2H8Br4", "space_group": "P-1", "property": "orbital make-up of the electronic states", "method": {"name": "r²SCAN+rVV10, with Löwdin's projections of the states", "program": "our DFT code", "known_error": "In our tests on 61 crystals, our DFT code and VASP agreed within 0.05 eV on a centre and 1 point on a share nine times in ten, but another choice of orbitals often changes a share by 10 to 60% of itself, and typically moves a centre by 0.1 eV, or by 0.3 for an early metal's d and 0.7 for a metal's p."}, "notes": ["Our DFT code projects the states on free atoms' orbitals, made orthogonal by Löwdin's method, and our own script averages over energy, so counts and shares are approximate.", "A shell's centre is the mean energy of the middle 80% of its filled states, over all its element's atoms, and its marks are the means around their 10% and 90% points. Its count includes its share of the bonds, so a formally empty shell has one too.", "Energies are from the valence-band top, and states are counted down to −12 eV. A shell may have gaps between its marks, so its centre is a mean and needn't be a level. Weight in a distant band can pull a mark far out, and the centre too.", "The shares of the highest filled and the lowest empty state are means over any states that are degenerate with them. Those within 0.3 eV can differ, since a flatter band nearby can outweigh that state.", "The rest of the states lies in shells that aren't named, such as most elements' outer s, or in no orbital, as between the atoms. Most metals' empty p shells aren't projected on, so their neighbours' counts and shares take in part of that weight.", "These states are calculated without spin–orbit coupling, which would split Br 4p.", "The remaining notes are on the crystal's structure and ground state.", "r²SCAN binds monovalent Cu in halides too weakly against divalent Cu and the metal, by 0.3 to 0.5 eV for each Cu atom in our tests against measurement. So it makes the real CuCl, CuBr and CuI unstable, and halides with less Cu too stable.", "Without a U, the gap in r²SCAN+rVV10 of a compound with moments on an open d shell can be several times too narrow.", "r²SCAN+rVV10 can choose the wrong magnetic order, or give one to a crystal that really has none."], "caution": "Some of these results are doubtful; see the notes after them.", "values": {"filled_shells": {"N 2p": {"electrons_per_atom": 3.5, "centre_eV": -5.88, "lower_mark_eV": -10.9, "upper_mark_eV": -2.4}, "H 1s": {"electrons_per_atom": 0.7, "centre_eV": -6.62, "lower_mark_eV": -10.6, "upper_mark_eV": -4.1}, "Cu 3d": {"electrons_per_atom": 9.4, "centre_eV": -2.52, "lower_mark_eV": -4.2, "upper_mark_eV": -1.2}, "C 2p": {"electrons_per_atom": 2.7, "centre_eV": -5.72, "lower_mark_eV": -10.3, "upper_mark_eV": -2.1}, "Br 4p": {"electrons_per_atom": 5.3, "centre_eV": -2.15, "lower_mark_eV": -5.0, "upper_mark_eV": -0.8}}, "shares_within_0.3_eV_of_the_valence_band_top_percent": {"Br 4p": 49, "Cu 3d": 25, "N 2p": 15, "C 2p": 4, "H 1s": 1, "the rest": 6}, "shares_within_0.3_eV_of_the_conduction_band_bottom_percent": {"Cu 3d": 47, "Br 4p": 32, "N 2p": 11, "C 2p": 2, "H 1s": 1, "the rest": 7}, "shares_of_the_highest_filled_state_percent": {"Br 4p": 50, "Cu 3d": 24, "N 2p": 15, "C 2p": 3, "H 1s": 1, "the rest": 6}, "shares_of_the_lowest_empty_state_percent": {"Cu 3d": 47, "Br 4p": 32, "N 2p": 11, "C 2p": 2, "H 1s": 1, "the rest": 7}, "other_spins_edge_below_the_valence_band_top_eV": 0.64, "other_spins_edge_above_the_conduction_band_bottom_eV": 1.38, "top_and_bottom_have_opposite_spins": true}, "structure": {"cell": {"a": 6.03, "b": 7.276, "c": 8.58, "alpha": 100.53, "beta": 95.25, "gamma": 111.99}, "sites": [["N", "2i", 0.1028, 0.154, 0.8364], ["H", "2i", 0.1539, 0.7997, 0.5107], ["H", "2i", 0.2706, 0.4373, 0.5001], ["H", "2i", 0.4089, 0.5124, 0.2644], ["H", "2i", 0.4645, 0.2925, 0.9438], ["Cu", "1a", 0, 0, 0], ["C", "2i", 0.0131, 0.7734, 0.4115], ["C", "2i", 0.0647, 0.8704, 0.2867], ["C", "2i", 0.226, 0.358, 0.5957], ["C", "2i", 0.3341, 0.28, 0.8423], ["C", "2i", 0.4023, 0.3858, 0.7243], ["Br", "2i", 0.0773, 0.7191, 0.8464], ["Br", "2i", 0.3849, 0.0467, 0.2778]], "relaxed_in": "r²SCAN+rVV10", "starting_structure": "a measured one from the Crystallography Open Database"}, "ground_state": {"method": "r²SCAN+rVV10", "program": "our DFT code", "energy_above_hull_meV_per_atom": 298, "magnetic_order": "ferromagnetic", "kind_of_order_is_decided_in_this_method": false}, "notes_on_the_results": {"notes": ["What a shell has below the lowest energy that is counted, as in the 2s bands of N, O and F, is left out, so its count can be short. That limit may run through a band here, so the marks and centres of N 2p, H 1s and C 2p may depend on it.", "The remaining notes are on the crystal's structure and ground state.", "The magnetic order is undecided, since the lowest states are too close to rank with confidence."]}, "run_times": {"this_property": ["Our DFT code, r²SCAN+rVV10 single point with density of states (25 atoms, 60 k-points, 630-point k-mesh for the density of states, spin-polarised): 1.7 min on 16 vCPUs (AMD EPYC)."]}}